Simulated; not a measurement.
{"formula": "AuSn", "space_group": "P6_3/mmc", "property": "relaxed structure and ground state", "method": {"name": "r²SCAN", "program": "dft", "spin_orbit_shift_from": {"band gap": "r²SCAN+SOC", "formation energy": "r²SCAN+SOC"}, "in_general": "The crystal is relaxed with density functional theory in a plane-wave PAW code, using r²SCAN, a meta-GGA functional, with spin. DFT starts from a learned potential's guess (PET-MAD or PET-OMat) where that lies near the starting structure, and from the starting structure too where the guess goes far. A few collinear magnetic orders are tried wherever a moment survives, and the relaxation keeps the starting symmetry unless such an order lowers it. All this is at 0 K, for perfectly ordered crystals, without zero-point energy, spin–orbit coupling, a Hubbard U or long-range dispersion forces.", "caveats": ["Grey tin, the reference for Sn, really lies about 0.02 eV per atom below white tin, the metal (Mehl et al., arXiv:2010.07168), and r²SCAN makes that 0.13. So a metal's formation energy can be about 0.1 eV too high for each Sn atom, as our fit to measured intermetallics also finds, with a wide scatter. That changes its energy above competing phases only as far as elemental Sn is one of those competing phases."]}, "notes": ["Grey tin, the reference for Sn, really lies about 0.02 eV per atom below white tin, the metal (Mehl et al., arXiv:2010.07168), and r²SCAN makes that 0.13. So a metal's formation energy can be about 0.1 eV too high for each Sn atom, as our fit to measured intermetallics also finds, with a wide scatter. That changes its energy above competing phases only as far as elemental Sn is one of those competing phases."], "values": {"volume_Å3_per_atom": 23.0, "density_g_per_cm3": 11.39, "formation_energy_eV_per_atom": -0.13, "cohesive_energy_eV_per_atom": 3.47, "band_gap_eV": 0.0, "formation_energy_with_spin_orbit_eV_per_atom": -0.138, "band_gap_with_spin_orbit_eV": 0.0, "magnetic_order": "none"}, "structure": {"cell": {"a": 4.355, "c": 5.602}, "sites": [["Au", "2a", 0, 0, 0], ["Sn", "2c", "1/3", "2/3", 0.25]], "relaxed_in": "r²SCAN", "starting_structure": "a measured one from the Crystallography Open Database", "before_relaxation": {"space_group": "P6_3/mmc", "cell": {"a": 4.323, "c": 5.523}, "sites": [["Au", "2a", 0, 0, 0], ["Sn", "2c", "1/3", "2/3", 0.25]]}}, "measured": ["Measured at an unlisted temperature: a = 4.323 Å and c = 5.523 Å (Zeitschrift für Physikalische Chemie, Abteilung B: Chemie der Elementarprozesse, Aufbau der Materie 14, 91, 1931; COD 1510301). Cells that old were often given in kX units, and so may be 0.2% too short. The relaxed volume is 2.9% larger."], "notes_on_the_results": {"notes": ["Relaxed AuSn: space group P6_3/mmc, 4 atoms in the primitive cell, 23.00 Å³ per atom, 11.39 g/cm³", "Neighbours: Au has 2 Au at 2.80 Å and 6 Sn at 2.88 Å. Sn has 6 Au at 2.88 Å. The shortest Sn–Sn distance is 3.76 Å.", "Formation energy: −0.130 eV per atom, from fcc Au (space group Fm-3m) and grey Sn (space group Fd-3m).", "Magnetism: no moments. No lower state came from starting with parallel spins.", "Band gap (r²SCAN): none, so it is a metal. The density of states at the Fermi level, averaged over about 0.1 eV, is 0.32 per eV per atom.", "In r²SCAN it is a metal with spin–orbit coupling and without it. The coupling raises the density of states at the Fermi level by 0.01 per eV per atom, to 0.33.", "In r²SCAN the coupling lowers the formation energy by 0.008 eV per atom, to −0.138."]}, "run_times": {"this_calculation": ["r²SCAN single point, 4 runs (4 atoms): from 4 s (448 k-points, spin-polarised, light settings) to 11 s (108 k-points, spin-polarised) on 4 vCPUs, summing to 28 s.", "r²SCAN relaxation (4 atoms, 567 k-points, 4 steps): 7 s on 16 vCPUs (AMD EPYC).", "r²SCAN relaxation (4 atoms, 2,700 k-points, 5 steps): 27 s on 4 vCPUs (Intel Xeon 6975P-C).", "r²SCAN single point with band energies (4 atoms, 567 k-points, bands at 201 k-points): 18 s on 4 vCPUs (Intel Xeon Platinum 8259CL).", "r²SCAN single point with density of states (4 atoms, 1,690 k-points): 8 s on 4 vCPUs (Intel Xeon 6975P-C).", "r²SCAN+SOC single point with density of states (4 atoms, 1,690 k-points): 8 s on 16 vCPUs (AMD EPYC).", "Together these used 9.4 vCPU-minutes."]}}